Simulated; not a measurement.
{"formula": "W2O3(PO4)2", "space_group": "Pnma", "property": "spin–orbit splittings at the band edges", "method": {"name": "r²SCAN with spin–orbit coupling", "program": "dft", "known_error": "In our tests on 11 semiconductors with no atom heavier than tellurium, r²SCAN's split-off energies were typically 5% under the measured ones (in Carrier and Wei, arXiv:cond-mat/0403409), while its gaps are usually too narrow, and its spin splittings have had only one test against measurement (Sakano et al., arXiv:1205.3005)."}, "notes": ["The bands, and so the gap, were made self-consistent with spin–orbit coupling, with no atom moved.", "The crystal has an inversion, which with time reversal keeps every level twofold, so no band's spins are split.", "Coordinates of k are in the reciprocal axes of the conventional cell.", "The remaining notes are on the crystal's structure and ground state.", "The gap in r²SCAN is typically 20 to 30% too narrow, by our tests."], "values": {"r²SCAN_gap_without_the_coupling_eV": 2.9, "r²SCAN_gap_with_the_coupling_eV": 2.89, "valence_top_at": "Γ", "conduction_bottom_at": "near k = (0, 0.33, 0)", "valence_spin_splitting_meV": 0, "valence_spin_splitting_coefficient_α_eV_Å": 0, "conduction_spin_splitting_meV": 0, "conduction_spin_splitting_coefficient_α_eV_Å": 0}, "structure": {"cell": {"a": 15.841, "b": 6.256, "c": 8.019}, "sites": [["W", "4c", 0.0606, 0.25, 0.2356], ["W", "4c", 0.1975, 0.25, 0.597], ["P", "4c", 0.2449, 0.25, 0.003], ["P", "4c", 0.4153, 0.25, 0.5915], ["O", "4c", 0.1043, 0.25, 0.6985], ["O", "4c", 0.1525, 0.25, 0.0399], ["O", "4c", 0.157, 0.25, 0.376], ["O", "4c", 0.2617, 0.25, 0.8148], ["O", "4c", 0.3278, 0.25, 0.5176], ["O", "4c", 0.4813, 0.25, 0.453], ["O", "4c", 0.4881, 0.25, 0.1097], ["O", "8d", 0.0683, 0.5556, 0.206], ["O", "8d", 0.2095, 0.556, 0.5818]], "relaxed_in": "r²SCAN", "starting_structure": "a calculated one from the Materials Project"}, "ground_state": {"method": "r²SCAN", "program": "dft", "energy_above_hull_meV_per_atom": 0, "magnetic_order": "none"}, "notes_on_the_results": {"notes": ["Without the coupling, neither edge is a threefold level that lies clear of the other bands, so no split-off energy is given."]}, "run_times": {"this_property": ["r²SCAN+SOC single point with band energies (60 atoms, 12 k-points, with a search for the band edges over many further k-points): 50 s on 16 vCPUs (AMD EPYC)."]}}